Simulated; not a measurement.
{"series": "Loss of Br from MCp2Br2 as a radical, in the gas", "what_changes": "the central atom, M", "about": "These values are gathered from the members' own records, and the series may have further members that aren't given here. A pair of members is compared in the methods that have both. The methods disagree on it if two put it in opposite orders, each by more than any stated margin, and it's otherwise too close to tell if one is within that margin. Signs are counted likewise. A percentage is null where the mean size is within the margin. Agreement between methods doesn't show that they're right.", "quantities": [{"quantity": "the reaction's enthalpy at 298 K, in kJ/mol", "methods_and_checks": ["Single points, in Gaussian bases, on PBE0-D3(BJ) structures, with shared vibrational and spin–orbit terms. CCSD(T) is in a triple-zeta basis, with MP2's correction to quadruple zeta. A member may never have been made. The check that follows covers only the members that are marked as within it. On 30 measured transition metals' bond enthalpies (nearly all to F, Cl or methyl, and none of them to Zr or Hf), ωB97M-V is off by a mean of 18 kJ/mol (4.8%), and passes the marks that were set beforehand."], "members": [{"member": "TiCp2Br2", "note": "It's within the check. ωB97M-V's reaction energy is 48 kJ/mol below CCSD(T)'s 283 (both electronic), so the main value is unsure.", "ωB97M-V": 214.6, "PBE0-D3(BJ)": 237.5, "r²SCAN-D4": 259.9, "ωB97M(2)": 267.3, "CCSD(T)": 262.9}, {"member": "ZrCp2Br2", "ωB97M-V": 349.2, "PBE0-D3(BJ)": 355.6, "r²SCAN-D4": 359.2, "ωB97M(2)": 364.6, "CCSD(T)": 363.4}, {"member": "HfCp2Br2", "ωB97M-V": 374.8, "PBE0-D3(BJ)": 377.3, "r²SCAN-D4": 377.0, "ωB97M(2)": 387.8}], "agreement": {"margin": 4.0, "all methods": {"on_each_member's_sign": {"agree": 3, "disagree": 0}, "on_each_pair's_order": {"agree": 3, "disagree": 0}}, "PBE0-D3(BJ) against ωB97M-V": {"on_each_member's_sign": {"agree": 3, "disagree": 0}, "on_each_pair's_order": {"agree": 3, "disagree": 0}, "mean_difference": 10.6, "mean_absolute_difference_as_percent_of_the_mean_size": 3.4, "mean_absolute_difference_in_changes_between_members_as_percent_of_their_mean_size": 12.7}, "r²SCAN-D4 against ωB97M-V": {"on_each_member's_sign": {"agree": 3, "disagree": 0}, "on_each_pair's_order": {"agree": 3, "disagree": 0}, "mean_difference": 19.2, "mean_absolute_difference_as_percent_of_the_mean_size": 6.1, "mean_absolute_difference_in_changes_between_members_as_percent_of_their_mean_size": 26.9}, "ωB97M(2) against ωB97M-V": {"on_each_member's_sign": {"agree": 3, "disagree": 0}, "on_each_pair's_order": {"agree": 3, "disagree": 0}, "mean_difference": 27.0, "mean_absolute_difference_as_percent_of_the_mean_size": 8.6, "mean_absolute_difference_in_changes_between_members_as_percent_of_their_mean_size": 24.8}, "CCSD(T) against ωB97M-V": {"on_each_member's_sign": {"agree": 2, "disagree": 0}, "on_each_pair's_order": {"agree": 1, "disagree": 0}, "mean_difference": 31.2, "mean_absolute_difference_as_percent_of_the_mean_size": 11.1, "mean_absolute_difference_in_changes_between_members_as_percent_of_their_mean_size": 25.3}}}, {"quantity": "the length of the bond that breaks, in Å", "methods_and_checks": ["Relaxed in PBE0-D3(BJ), in the DFT code. On 33 measured gas-phase bond lengths, PBE0-D3(BJ) is off by a mean of 0.009 Å (0.5%), and passes the marks that were set beforehand."], "members": [{"member": "TiCp2Br2", "PBE0-D3(BJ)": 2.494}, {"member": "ZrCp2Br2", "PBE0-D3(BJ)": 2.581}, {"member": "HfCp2Br2", "PBE0-D3(BJ)": 2.563}]}]}